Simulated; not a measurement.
{"formula": "Ca4PtAg3", "space_group": "P4/mmm", "property": "electric field gradients and quadrupole couplings", "method": {"name": "r²SCAN", "program": "dft", "known_error": "These runs use's own PAW data, which differ from the ground state's."}, "notes": ["The gradients are for atoms at rest. Vzz is the tensor's principal value of largest size. A coupling is the size of eQVzz/h, for the isotope's tabulated quadrupole moment Q (Stone, IAEA, INDC(NDS)-0833, 2021). A site's number counts its element's sites in the structure's order.", "Spin–orbit coupling is left out, which can move the gradients at and beside Pt. In our tests it moved some heavy elements' by next to nothing, and Bi's in Bi₂Se₃ by over half.", "We haven't compared a gradient at Pt with measurement, so the known error doesn't cover it."], "caution": "Some of these results are doubtful; see the notes after them.", "structure": {"cell": {"a": 3.618, "c": 14.575}, "sites": [["Ca", "2g", 0, 0, 0.1117], ["Ca", "2g", 0, 0, 0.3713], ["Pt", "1c", 0.5, 0.5, 0], ["Ag", "1d", 0.5, 0.5, 0.5], ["Ag", "2h", 0.5, 0.5, 0.2423]], "relaxed_in": "r²SCAN", "starting_structure": "a calculated one from the Alexandria database"}, "values": {"sites": {"Ca1": {"Vzz_1e21_V_per_m2": 0.86, "asymmetry": 0.0, "isotope": "43Ca", "quadrupole_coupling_size_MHz": 0.848, "highest_NQR_line_MHz": 0.182}, "Ca2": {"Vzz_1e21_V_per_m2": -0.54, "asymmetry": 0.0, "isotope": "43Ca", "quadrupole_coupling_size_MHz": 0.535, "highest_NQR_line_MHz": 0.115}, "Pt": {"Vzz_1e21_V_per_m2": -4.9, "asymmetry": 0.0, "Vzz_axis": "along c"}, "Ag1": {"Vzz_1e21_V_per_m2": 1.55, "asymmetry": 0.0}, "Ag2": {"Vzz_1e21_V_per_m2": -0.16, "asymmetry": 0.0}}}, "ground_state": {"method": "r²SCAN", "program": "dft", "energy_above_hull_meV_per_atom": 35, "magnetic_order": "none"}, "notes_on_the_results": {"notes": ["By Löwdin's projections in the DFT code, Pt's d orbitals hold 9.24 electrons, and dxy + dx²−y² − (dxz + dyz)/2 − dz² is 0.00, with z along the axis of Vzz. These counts move charge from anions to cations, so they compare only between sites with like neighbours, and to about 0.03 electron. A positive imbalance makes Vzz more positive, but uneven p orbitals, which aren't counted, often outweigh it.", "The gradient at Pt is what is left of large parts that cancel.", "At Ca1, Ca2, Ag1 and Ag2, a coarser mesh of k-points may change the gradient by up to a quarter, or by 0.04 × 10²¹ V/m² where it is small.", "The remaining notes are on the crystal's structure and ground state.", "Another structure of this formula, one built by analogy with a form of Pr₄PtAg₃, in space group Pm, lies 35 meV per atom below the crystal."]}, "run_times": {"this_property": ["r²SCAN single point with electric field gradients (8 atoms, 2,048 k-points): 1.7 min on 4 vCPUs (Intel Xeon).", "r²SCAN single point with electric field gradients on a coarser k-mesh as a check (8 atoms, 972 k-points): 38 s on 4 vCPUs (Intel Xeon).", "r²SCAN single point (8 atoms, 484 k-points): 13 s on 4 vCPUs (AMD EPYC).", "Together these used 10 vCPU-minutes."]}}